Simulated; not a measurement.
{"formula": "LiCoO2", "space_group": "R-3m", "property": "relaxed structure and ground state", "method": {"name": "BLYP", "program": "dft", "in_general": "The crystal is relaxed with density functional theory in a plane-wave PAW code, using BLYP, a GGA functional, with spin. DFT starts from a learned potential's guess (PET-MAD or PET-OMat) where that lies near the starting structure, and from the starting structure too where the guess goes far. A few collinear magnetic orders are tried wherever a moment survives, and the relaxation keeps the starting symmetry unless such an order lowers it. All this is at 0 K, for perfectly ordered crystals, without zero-point energy, spin–orbit coupling, a Hubbard U or long-range dispersion forces."}, "values": {"volume_Å3_per_atom": 8.49, "density_g_per_cm3": 4.79, "formation_energy_eV_per_atom": -1.624, "band_gap_eV": 1.14, "least_direct_gap_eV": 1.18, "magnetic_order": "none"}, "structure": {"cell": {"a": 2.88, "c": 14.181}, "sites": [["Li", "3a", 0, 0, 0], ["Co", "3b", 0, 0, 0.5], ["O", "6c", 0, 0, 0.2391]], "relaxed_in": "BLYP", "starting_structure": "a measured one from the Crystallography Open Database", "before_relaxation": {"space_group": "R-3m", "cell": {"a": 2.815, "c": 14.052}, "sites": [["Li", "3a", 0, 0, 0], ["Co", "3b", 0, 0, 0.5], ["O", "6c", 0, 0, 0.2397]]}}, "measured": ["Measured at 298 K: a = 2.815 Å and c = 14.052 Å (Lin et al., Crystal Growth & Design, 2012; COD 4505482). The relaxed volume is 5.6% larger. In the measured cell, the relaxed fractional coordinates put every atom within 0.01 Å of its measured place."], "notes_on_the_results": {"notes": ["Relaxed LiCoO₂: space group R-3m, 4 atoms in the primitive cell, 8.49 Å³ per atom, 4.79 g/cm³", "Neighbours: Li has 6 O at 2.13 Å [LiO₆ octahedron, angles 85 to 95°]. Co has 6 O at 1.95 Å [CoO₆ octahedron, angles 85 to 95°]. O has 3 Co at 1.95 Å and 3 Li at 2.13 Å. The shortest Li–Li distance is 2.88 Å, Co–Co 2.88 Å and Li–Co 2.89 Å.", "Formation energy: −1.624 eV per atom, from bcc Li (space group Im-3m), ferromagnetic hcp Co (space group P6_3/mmc) and O₂ molecules.", "Magnetism: no moments. No lower state came from starting with parallel or opposed spins.", "Band gap (BLYP): 1.14 eV, indirect, from a point near k = (0.19, 0, 1.19) to a point near k = (0.28, 0, 1.1). At their nearest, the two edges' k-points lie 0.23 Å⁻¹ apart. The least direct gap is 1.18 eV, at a point near k = (0.26, 0, 1.1). Here k is in the reciprocal axes of the conventional cell."]}, "run_times": {"this_calculation": ["BLYP single point, 8 runs: from 1 s (4 atoms, 196 k-points, light settings) to 35 s (8 atoms, 250 k-points, spin-polarised, light settings) on 4 vCPUs (Intel Xeon), summing to 2.0 min.", "BLYP relaxation (4 atoms, 256 k-points, 8 steps): 4 s on 4 vCPUs (Intel Xeon).", "BLYP single point with band energies, 3 runs (4 atoms, 256 k-points): from 1 s (bands at 11 k-points) to 2 s (bands at 23 k-points) on 4 vCPUs (Intel Xeon), summing to 5 s.", "Together these used 8.8 vCPU-minutes."]}}